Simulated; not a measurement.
{"formula": "YMgZn4", "space_group": "F-43m", "property": "Bader charges", "method": {"name": "r²SCAN, with Bader's analysis of the density", "program": "our DFT code", "known_error": "In our tests on over 100 crystals, our DFT code's and VASP's mean charges of an element differed by 0.01 e in the median, and by about 0.3 e at most, in perchlorates, where our DFT code's match a calculation with all the electrons."}, "notes": ["A Bader charge is not an oxidation state: in a salt it's usually smaller, and in an alloy it also counts how the atoms share the space.", "Our own script averages the atoms' charges, and gives any maximum of the density on a bond between two like atoms of a non-metal or metalloid to those atoms.", "Electrons between the atoms, as in an electride, count as an atom's unless the density has a maximum there."], "caution": "The crystal's structure or ground state is in some doubt; see the notes after the results.", "structure": {"cell": {"a": 7.499}, "sites": [["Y", "4a", 0, 0, 0], ["Mg", "4c", 0.25, 0.25, 0.25], ["Zn", "16e", 0.6258, 0.6258, 0.6258]], "relaxed_in": "r²SCAN", "starting_structure": "a calculated one from the Alexandria database"}, "values": {"mean_charges_e": {"Y": 1.48, "Mg": 1.52, "Zn": -0.75}, "mean_basin_volumes_Å3": {"Y": 16.7, "Mg": 7.0, "Zn": 20.4}}, "ground_state": {"method": "r²SCAN", "program": "our DFT code", "energy_above_hull_meV_per_atom": 64, "magnetic_order": "none"}, "notes_on_the_results": {"notes": ["The remaining notes are on the crystal's structure and ground state.", "Another structure of this formula, one from Alexandria in space group P6/mmm, lies 63 meV per atom below the crystal."]}, "run_times": {"this_property": ["Our DFT code, r²SCAN single point with Bader charges (6 atoms, 1,024 k-points): 7 s on 4 vCPUs (AMD EPYC)."]}}